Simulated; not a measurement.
{"formula": "Li2VO(SO4)2", "space_group": "I4cm", "property": "phonon spectrum", "method": {"name": "harmonic phonons by finite displacements in r²SCAN+U", "program": "The DFT code for the forces and phonopy 4.13 for the interpolation, with our own scripts for the force constants and sums", "known_error": "In our tests of r²SCAN on magnetic insulators, mostly with a U, the highest optical frequency at Γ, without any longitudinal shift, was typically 1% from the measured one and at worst 35% (17 crystals), and the entropy, which lacks the spins' part, up to 22% too low (4)."}, "notes": ["The force constants are from frozen waves at 4 distinct wavevectors, on a superlattice that is at least 15 Å across.", "The LO–TO splitting is from Born charges and ε∞ found by perturbation theory with PBEsol+U, on the crystal as relaxed in PBEsol+U, with a U of 2.4 eV on V, so the longitudinal modes and the highest frequency are less sure than the rest.", "The optical frequencies at Γ are without the shift of the longitudinal modes.", "The sums over the modes are given whether or not the crystal survives to each temperature, and leave out anharmonicity, thermal expansion and the spins' part.", "An instability between the calculated wavevectors could be missed, as could a weak one to a uniform strain.", "The Debye temperature is that of a Debye spectrum with the same mean frequency, and can lie far from the usual one, which rests on the sound waves.", "The dispersion's lines are in the reciprocal axes of the conventional cell, and run from Γ up to the wave that doubles the primitive cell. A point with * is interpolated, which is least sure for the lowest branches, and can make a real mode imaginary. At ζ = 0 the longitudinal modes have their shift for that direction.", "Wavevectors q are in the reciprocal axes of the conventional cell.", "The remaining notes are on the crystal's structure and ground state.", "r²SCAN+U can choose the wrong magnetic order, or give one to a crystal that really has none.", "A U can give moments to a compound with one d electron that really has none, as it does the metal SrVO₃, and VO₂, whose ions really pair."], "values": {"has_imaginary_modes": false, "highest_frequency_cm-1": 1350, "optical_frequencies_at_gamma_cm-1": [49, 65, 65, 96, 101, 101, 107, 126, 131, 142, 142, 149, 155, 155, 158, 185, 197, 201, 201, 219, 225, 232, 232, 270, 270, 317, 319, 320, 320, 336, 343, 343, 357, 357, 383, 390, 402, 420, 420, 424, 424, 448, 454, 456, 456, 476, 477, 482, 482, 490, 496, 593, 602, 605, 610, 610, 610, 621, 621, 684, 700, 701, 701, 954, 961, 961, 988, 988, 993, 996, 1007, 1018, 1103, 1152, 1152, 1173, 1184, 1280, 1303, 1303, 1312], "highest_longitudinal_frequency_at_gamma_cm-1": 1341, "frequencies_at_zone_boundary_cm-1": {"q = (1/2, 0, 1/2)": [46, 46, 69, 69, 79, 79, 96, 96, 116, 116, 120, 120, 136, 136, 146, 146, 174, 174, 187, 187, 199, 199, 213, 213, 224, 224, 278, 278, 289, 289, 325, 325, 341, 341, 355, 355, 385, 385, 403, 403, 412, 412, 441, 441, 453, 453, 466, 466, 474, 474, 482, 482, 498, 498, 603, 603, 607, 607, 612, 612, 621, 621, 694, 694, 701, 701, 957, 957, 986, 986, 992, 992, 1004, 1004, 1076, 1076, 1157, 1157, 1181, 1181, 1294, 1294, 1322, 1322], "q = (1/2, 1/2, 0)": [48, 61, 68, 68, 71, 74, 87, 92, 113, 114, 115, 117, 131, 136, 146, 153, 180, 184, 185, 185, 202, 203, 206, 212, 214, 236, 258, 267, 321, 328, 329, 336, 343, 346, 346, 355, 373, 375, 396, 407, 409, 421, 423, 438, 447, 454, 456, 468, 469, 470, 482, 483, 488, 518, 594, 596, 610, 612, 616, 618, 619, 621, 690, 692, 700, 711, 963, 967, 987, 987, 989, 992, 996, 1014, 1072, 1080, 1163, 1164, 1167, 1207, 1282, 1284, 1306, 1332], "q = (0, 0, 1)": [55, 55, 63, 63, 72, 85, 85, 105, 107, 107, 117, 117, 137, 152, 156, 162, 162, 174, 188, 192, 192, 209, 212, 212, 226, 226, 258, 258, 316, 321, 321, 322, 340, 353, 353, 374, 374, 378, 405, 409, 409, 411, 443, 443, 444, 445, 459, 466, 467, 467, 484, 484, 485, 511, 594, 594, 605, 609, 610, 621, 621, 622, 694, 699, 703, 703, 956, 959, 959, 988, 989, 989, 994, 1013, 1065, 1115, 1143, 1143, 1176, 1216, 1281, 1281, 1295, 1350]}, "dispersion_cm-1": {"(ζ, 0, 0)": {"ζ = 0": [0, 0, 0, 49, 65, 66, 96, 101, 101, 107, 126, 131, 142, 143, 149, 155, 155, 158, 185, 197, 201, 202, 219, 225, 232, 232, 270, 272, 317, 319, 320, 322, 336, 343, 352, 357, 365, 383, 390, 402, 420, 424, 424, 448, 454, 456, 456, 476, 477, 479, 482, 490, 496, 499, 593, 602, 605, 609, 610, 612, 621, 627, 684, 700, 701, 703, 954, 961, 986, 988, 993, 996, 1007, 1018, 1057, 1103, 1152, 1173, 1184, 1189, 1280, 1303, 1304, 1312], "ζ = 1/2*": [43, 46, 64, 68, 85, 87, 93, 99, 106, 113, 118, 125, 136, 139, 143, 152, 169, 179, 179, 194, 196, 204, 212, 214, 226, 229, 274, 281, 285, 295, 325, 325, 341, 349, 353, 354, 384, 386, 400, 404, 417, 422, 425, 447, 449, 452, 463, 471, 471, 472, 482, 484, 488, 508, 593, 597, 607, 613, 613, 619, 621, 624, 694, 695, 699, 703, 956, 958, 983, 988, 990, 995, 998, 1014, 1079, 1080, 1154, 1166, 1171, 1207, 1281, 1288, 1299, 1335], "ζ = 1": [55, 55, 63, 63, 72, 85, 85, 105, 107, 107, 117, 117, 137, 152, 156, 162, 162, 174, 188, 192, 192, 209, 212, 212, 226, 226, 258, 258, 316, 321, 321, 322, 340, 353, 353, 374, 374, 378, 405, 409, 409, 411, 443, 443, 444, 445, 459, 466, 467, 467, 484, 484, 485, 511, 594, 594, 605, 609, 610, 621, 621, 622, 694, 699, 703, 703, 956, 959, 959, 988, 989, 989, 994, 1013, 1065, 1115, 1143, 1143, 1176, 1216, 1281, 1281, 1295, 1350]}, "(ζ, ζ, 0)": {"ζ = 0": [0, 0, 0, 49, 65, 66, 96, 101, 101, 107, 126, 131, 142, 143, 149, 155, 155, 158, 185, 197, 201, 202, 219, 225, 232, 232, 270, 272, 317, 319, 320, 322, 336, 343, 352, 357, 365, 383, 390, 402, 420, 424, 424, 448, 454, 456, 456, 476, 477, 479, 482, 490, 496, 499, 593, 602, 605, 609, 610, 612, 621, 627, 684, 700, 701, 703, 954, 961, 986, 988, 993, 996, 1007, 1018, 1057, 1103, 1152, 1173, 1184, 1189, 1280, 1303, 1304, 1312], "ζ = 1/4*": [31, 36, 50, 67, 67, 83, 93, 105, 106, 109, 114, 129, 133, 140, 145, 148, 161, 179, 190, 195, 196, 204, 206, 220, 224, 236, 268, 278, 293, 320, 324, 326, 335, 350, 354, 359, 361, 390, 400, 402, 418, 422, 423, 448, 449, 454, 461, 469, 473, 473, 482, 483, 489, 512, 593, 600, 606, 609, 614, 616, 620, 624, 689, 696, 699, 707, 955, 965, 986, 988, 992, 995, 1002, 1016, 1065, 1090, 1159, 1168, 1174, 1201, 1280, 1291, 1304, 1325], "ζ = 1/2": [48, 61, 68, 68, 71, 74, 87, 92, 113, 114, 115, 117, 131, 136, 146, 153, 180, 184, 185, 185, 202, 203, 206, 212, 214, 236, 258, 267, 321, 328, 329, 336, 343, 346, 346, 355, 373, 375, 396, 407, 409, 421, 423, 438, 447, 454, 456, 468, 469, 470, 482, 483, 488, 518, 594, 596, 610, 612, 616, 618, 619, 621, 690, 692, 700, 711, 963, 967, 987, 987, 989, 992, 996, 1014, 1072, 1080, 1163, 1164, 1167, 1207, 1282, 1284, 1306, 1332]}, "(0, 0, ζ)": {"ζ = 0": [0, 0, 0, 49, 65, 65, 96, 101, 101, 108, 126, 131, 142, 142, 149, 155, 155, 158, 185, 197, 201, 201, 219, 225, 232, 232, 270, 270, 317, 319, 320, 320, 336, 343, 343, 357, 357, 383, 390, 417, 420, 420, 424, 424, 448, 456, 456, 476, 477, 482, 482, 488, 496, 502, 593, 602, 605, 609, 609, 610, 621, 621, 685, 700, 701, 701, 954, 961, 961, 988, 988, 993, 997, 1007, 1034, 1103, 1152, 1152, 1173, 1186, 1303, 1303, 1312, 1341], "ζ = 1/2*": [42, 42, 63, 63, 63, 69, 75, 96, 108, 108, 125, 125, 132, 152, 155, 160, 160, 160, 186, 196, 196, 203, 223, 223, 223, 223, 264, 264, 318, 319, 320, 320, 338, 347, 347, 365, 365, 380, 396, 411, 416, 416, 437, 437, 447, 462, 462, 466, 469, 472, 483, 483, 487, 508, 603, 603, 604, 608, 609, 611, 619, 619, 695, 697, 703, 703, 956, 960, 960, 989, 989, 992, 994, 1011, 1053, 1110, 1147, 1147, 1179, 1191, 1294, 1294, 1308, 1346], "ζ = 1": [55, 55, 63, 63, 72, 85, 85, 105, 107, 107, 117, 117, 137, 152, 156, 162, 162, 174, 188, 192, 192, 209, 212, 212, 226, 226, 258, 258, 316, 321, 321, 322, 340, 353, 353, 374, 374, 378, 405, 409, 409, 411, 443, 443, 444, 445, 459, 466, 467, 467, 484, 484, 485, 511, 594, 594, 605, 609, 610, 621, 621, 622, 694, 699, 703, 703, 956, 959, 959, 988, 989, 989, 994, 1013, 1065, 1115, 1143, 1143, 1176, 1216, 1281, 1281, 1295, 1350]}}, "density_of_states": {"bin_width_cm-1": 100, "percent_of_modes": [9, 16, 9, 12, 17, 3, 11, 2, 0, 8, 4, 5, 3, 2]}, "mean_frequency_cm-1": 505, "mean_frequency_by_element_cm-1": {"Li": 388, "V": 335, "S": 691, "O": 509}, "debye_temperature_of_the_mean_frequency_K": 969, "widest_gap_cm-1": 243, "branch_groups": [{"branches": 26, "range_cm-1": [0, 236], "kinetic_energy_percent": {"O": 73, "S": 13}}, {"branches": 28, "range_cm-1": [258, 518], "kinetic_energy_percent": {"O": 51, "Li": 37}}, {"branches": 8, "range_cm-1": [593, 627], "kinetic_energy_percent": {"O": 71, "S": 22}}, {"branches": 4, "range_cm-1": [684, 711], "kinetic_energy_percent": {"O": 73, "S": 21}}, {"branches": 8, "range_cm-1": [954, 1018], "kinetic_energy_percent": {"O": 75, "S": 20}}, {"branches": 2, "range_cm-1": [1034, 1115], "kinetic_energy_percent": {"O": 68, "S": 21, "V": 11}}, {"branches": 4, "range_cm-1": [1143, 1216], "kinetic_energy_percent": {"O": 63, "S": 36}}, {"branches": 4, "range_cm-1": [1280, 1350], "kinetic_energy_percent": {"O": 59, "S": 41}}], "zero_point_energy_meV_per_atom": 93.9, "vibrational_free_energy_meV_per_atom": {"50 K": 94, "100 K": 92, "200 K": 84, "298 K": 69, "600 K": -6, "1000 K": -156}, "vibrational_entropy_J_per_K_mol_atoms": {"50 K": 1.6, "100 K": 4.7, "200 K": 11.2, "298 K": 16.9, "600 K": 30.1, "1000 K": 41.6}, "isochoric_heat_capacity_J_per_K_mol_atoms": {"50 K": 2.9, "100 K": 6.6, "200 K": 12.3, "298 K": 16.0, "600 K": 21.3, "1000 K": 23.4}, "isochoric_specific_heat_at_298_K_J_per_g_K": 0.822, "mean_on_site_force_constant_N_per_m": {"Li": 67, "V": 542, "S": 1269, "O": 374}, "rms_displacement_along_one_axis_at_298_K_Å": {"Li": 0.13, "V": 0.106, "S": 0.096, "O": 0.135}, "rms_displacement_along_one_axis_at_0_K_Å": {"Li": 0.086, "V": 0.045, "S": 0.044, "O": 0.067}, "rms_displacement_by_axis_at_298_K_Å": {"Li": {"c": 0.139, "perpendicular to c": 0.125}, "V": {"c": 0.151, "perpendicular to c": 0.073}, "S": {"c": 0.121, "perpendicular to c": 0.081}, "O": {"c": 0.159, "perpendicular to c": 0.122}}}, "structure": {"cell": {"a": 8.809, "c": 8.732}, "sites": [["Li", "8c", 0.1116, 0.6116, 0], ["V", "4a", 0, 0, 0.1669], ["S", "8c", 0.1953, 0.6953, 0.6426], ["O", "4a", 0, 0, 0.3476], ["O", "8c", 0.1104, 0.6104, 0.5274], ["O", "8c", 0.1552, 0.6552, 0.7969], ["O", "16d", 0.1366, 0.1755, 0.6142]], "relaxed_in": "r²SCAN+U (U = 1 eV on V)", "starting_structure": "a calculated one from the Materials Cloud three-dimensional crystals database, as copied in the data set Massive Atomic Diversity"}, "ground_state": {"method": "r²SCAN+U", "program": "dft", "energy_above_hull_meV_per_atom": 1, "magnetic_order": "antiferromagnetic"}, "notes_on_the_results": {"notes": ["The zone's boundary is listed only where a wave doubles the cell. The softest mode there has 65% of its kinetic energy on O, 23% on V and 11% on S. O moves furthest.", "The forces are those of its calculated antiferromagnetic order at 0 K."]}, "run_times": {"this_property": ["r²SCAN+U single point, 110 runs (spin-polarised): from 22 s (28 atoms, 4×4×4 k-mesh) to 76 s (56 atoms, 32 k-points) on 16 vCPUs, summing to 89 min.", "PBEsol+U single point, 2 runs (28 atoms, 3×3×3 k-mesh, spin-polarised): 16 to 19 s each on 4 vCPUs (AMD EPYC).", "PBEsol+U single point (28 atoms, 5×5×5 k-mesh, spin-polarised): 16 s on 16 vCPUs (Intel Xeon).", "PBEsol+U search for the lowest filling of the orbitals (28 atoms, 2×2×2 k-mesh, spin-polarised, light settings): 8 s on 4 vCPUs (AMD EPYC).", "PBEsol+U relaxation (28 atoms, 3×3×3 k-mesh, spin-polarised, 7 steps): 16 s on 16 vCPUs (AMD EPYC).", "PBEsol+U single point with band energies, 2 runs (28 atoms, 5×5×5 k-mesh, spin-polarised): 29 s (bands at 46 k-points) and 31 s (bands at 42 k-points) on 16 vCPUs (AMD EPYC).", "PBEsol+U DFPT permittivity and Born charges with their ground state (28 atoms, 45 k-points, further k-points of its own for the field's response, spin-polarised): 59 s on 16 vCPUs (AMD EPYC).", "phonopy, phonon spectrum and thermal properties from given force constants (28 atoms): 5 s on 4 vCPUs (AMD EPYC).", "phonopy, phonon density of states from given force constants (28 atoms): 3 s on 4 vCPUs (AMD EPYC).", "phonopy, phonon dispersion from given force constants (28 atoms): 2 s on 4 vCPUs (AMD EPYC).", "Together these used 25 vCPU-hours."]}}